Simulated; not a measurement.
{"formula": "Ba8AuO2", "space_group": "C2/m", "property": "electric field gradients and quadrupole couplings", "method": {"name": "r²SCAN+rVV10", "program": "dft", "known_error": "These runs use the DFT code's usual PAW data, as the ground state did."}, "notes": ["The gradients are for atoms at rest. Vzz is the tensor's principal value of largest size. A coupling is the size of eQVzz/h, for the isotope's tabulated quadrupole moment Q (Stone, IAEA, INDC(NDS)-0833, 2021). A site's number counts its element's sites in the structure's order.", "Spin–orbit coupling is left out, which can move the gradients at and beside Au. In our tests it moved some heavy elements' by next to nothing, and Bi's in Bi₂Se₃ by over half.", "The gradients are those of the magnetic state, whose order, uneven filling of the orbitals or slight distortion can give a site a gradient or an asymmetry that the structure's symmetry forbids. Where it makes a site's atoms differ, the largest is given. An NQR line leaves out the hyperfine field of that order, which would split it.", "The remaining notes are on the crystal's structure and ground state.", "r²SCAN+rVV10 can give a metal moments that are too large, or that the real one lacks, and can choose the wrong order."], "caution": "Some of these results are doubtful; see the notes after them.", "values": {"sites": {"Ba1": {"Vzz_1e21_V_per_m2": -14.0, "asymmetry": 0.22, "isotope": "137Ba", "quadrupole_coupling_size_MHz": 80.1, "highest_NQR_line_MHz": 40.4}, "Ba2": {"Vzz_1e21_V_per_m2": -17.7, "asymmetry": 0.25, "isotope": "137Ba", "quadrupole_coupling_size_MHz": 101, "highest_NQR_line_MHz": 51.0}, "Ba3": {"Vzz_1e21_V_per_m2": -14.0, "asymmetry": 0.53, "isotope": "137Ba", "quadrupole_coupling_size_MHz": 80.0, "highest_NQR_line_MHz": 41.8}, "Au": {"Vzz_1e21_V_per_m2": 22.1, "asymmetry": 0.05, "Vzz_axis": "at 43° to its shortest bond (to Ba)", "isotope": "197Au", "quadrupole_coupling_size_MHz": 292, "highest_NQR_line_MHz": 146}, "O": {"Vzz_1e21_V_per_m2": 0.87, "asymmetry": 0.55, "isotope": "17O", "quadrupole_coupling_size_MHz": 0.54, "highest_NQR_line_MHz": 0.154}}}, "structure": {"cell": {"a": 15.865, "b": 9.553, "c": 7.371, "beta": 93.05}, "sites": [["Ba", "4i", 0.1608, 0, 0.314], ["Ba", "4i", 0.3256, 0, 0.7491], ["Ba", "8j", 0.1019, 0.2171, 0.7568], ["Au", "2a", 0, 0, 0], ["O", "4i", 0.175, 0, 0.6614]], "relaxed_in": "r²SCAN+rVV10", "starting_structure": "a calculated one from the Alexandria database"}, "ground_state": {"method": "r²SCAN+rVV10", "program": "dft", "energy_above_hull_meV_per_atom": 24, "magnetic_order": "ferromagnetic"}, "notes_on_the_results": {"notes": ["The gradient at Au is less sure than the known error says. Those of linear gold(I) were 11 to 38% too small, and those of square-planar gold(III) up to 1.9 mm/s off, most of all where the measured one is near zero.", "At Ba1, Ba2, Ba3 and O, a coarser mesh of k-points may change the gradient by up to a quarter, or by 0.04 × 10²¹ V/m² where it is small.", "The remaining notes are on the crystal's structure and ground state.", "Another structure of this formula, one from Alexandria in space group C2/m too, with much the same sites, lies 6 meV per atom below the crystal."]}, "run_times": {"this_property": ["r²SCAN+rVV10 single point with electric field gradients (11 atoms, 360 k-points, spin-polarised): 4.3 min on 16 vCPUs (Intel Xeon).", "r²SCAN+rVV10 single point with electric field gradients on a coarser k-mesh as a check (11 atoms, 192 k-points, spin-polarised): 2.5 min on 16 vCPUs (Intel Xeon).", "Together these used 1.8 vCPU-hours."]}}